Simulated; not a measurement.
{"material": "ZrNi₂Si₂ on AlP(110)", "family": "metallic compounds on III–V and II–VI semiconductors", "design": {"semiconductor": "AlP", "face": "(110)", "contact": "ZrNi2Si2"}, "name": "ZrNi₂Si₂ on AlP(110)", "semiconductor": "AlP", "semiconductor_face": "(110)", "contact": "ZrNi2Si2", "contact_structure": "relaxed from COD 1530965", "contact_space_group": "I4/mmm", "spin": "none, so any magnetic order is left out", "terminating_element": null, "segregated_element": null, "method": "Periodic cells of alternating semiconductor and contact, each with two interfaces and its own orientation of the contact, which takes the strain. The learned potential PET-MAD chose each cell's endings and arrangement. Our DFT code then relaxed all but the semiconductor's middle in r²SCAN (PAW, 480 eV). A barrier joins r²SCAN's Fermi level to the bulk's HSE06 band edges through the electrostatic potential in that middle, with spin–orbit coupling in the valence edge. It and the interface energy are means of the cell's two interfaces. The interface energy is against the bulk semiconductor and the strained contact, whose strain energy is the learned potential's, at the chemical potentials given, which are in the middle of any range that is left free, and against the pure element for any added atoms. That with no reservoir has each cell at the potentials that favour it least, of those that the two crystals allow. A relaxation has settled once its forces are under 0.12 eV/Å and the next step promises under 0.03 eV, or once they are under 0.35 eV/Å and two steps have gained under 0.03 eV.", "check_against_measurements": {"summary": "This method failed its comparison with measurements on such contacts. Against 47 published barriers of cleanly laid contacts on III–V crystals, nearly all pure metals and two on an antimony-covered face, it was 0.30 eV off (root mean square), and 0.19 eV too low on average. The difference between two contacts on one crystal was 0.22 eV off, which is worse than the 0.17 eV of predicting none, though the difference between two semiconductors under one metal did beat that. These compounds, the ordered alloys and interface energies are unchecked. So these values are this method's, and aren't known to be a real contact's.", "properties": {}}, "notes": ["every interface is clean and at 0 K; the search lets the outer 3 to 4 Å of each crystal mix, which for a reactive metal can take up most or all of the contact, as that may be only 11 Å thick", "the search is short and can miss the lowest arrangement, and the barriers have no image lowering or band bending", "the k-mesh is shifted to leave out the zone's centre, so states at a band's very edge aren't sampled; a negative barrier means that the Fermi level lies in the band, and its size is rough", "VASP supplied the band edges' small steps from the k-mesh to the true extrema, and the spin–orbit shift"], "caution": "Some of these results are doubtful; see the notes after them.", "electron_barrier_eV": 0.61, "hole_barrier_eV": 1.65, "hse06_band_gap_eV": 2.26, "interface_energy_J_per_m2": 1.16, "interface_energy_with_no_reservoir_J_per_m2": 3.01, "values_are": "means over the cells", "cells_without_a_result": 0, "barrier_standard_error_eV": 0.1, "barrier_standard_error_is": "from the 0.14 eV by which such a contact's cells usually scatter", "chemical_potentials_against_the_elements_eV": {"Al": -0.75, "P": -0.75, "Zr": -1.41, "Ni": -0.71, "Si": -0.71}, "cells": [{"contact_face": "(001)", "contact_strains_percent": [3.2, -2.7], "area_angstrom2": 84.7, "formula": "Al47Ni38P50Si35Zr24", "electron_barrier_eV": 0.53, "hole_barrier_eV": 1.73, "interface_energy_J_per_m2": 0.95, "k_mesh": [4, 2, 1], "largest_force_eV_per_angstrom": 0.078, "relaxation_settled": true, "thickest_mixed_layer_angstrom": 1.2, "contact_atoms": 97, "contact_atoms_over_3.6_angstrom_from_the_semiconductors": 70, "structure_from_the_learned_potential": {"lattice_angstrom": [[7.738, 0.0, 0.0], [0.0, 10.944, 0.0], [-1.952, 1.893, 39.093]], "species": ["Ni", "Ni", "Ni", "Ni", "Ni", "Ni", "Ni", "Ni", "Ni", "Ni", "Ni", "Ni", "Si", "Si", "Al", "Si", "Si", "Si", "Zr", "Zr", "Zr", "Zr", "Zr", "Zr", "P", "P", "P", "Al", "P", "P", "Al", "Al", "P", "P", "Al", "Al", "Al", "Al", "Al", "Al", "P", "P", "P", "P", "Al", "P", "Al", "P", "Al", "P", "Al", "P", "Al", "P", "Al", "P", "Al", "P", "Al", "P", "Al", "P", "Al", "P", "Al", "P", "Al", "P", "Al", "P", "Al", "P", "Al", "P", "Al", "P", "Al", "P", "Al", "P", "Al", "P", "Al", "P", "Al", "P", "Al", "P", "Al", "P", "Al", "P", "Al", "P", "Al", "P", "Al", "P", "Al", "P", "P", "P", "P", "P", "Al", "Al", "Al", "Al", "Al", "Al", "P", "P", "Al", "Al", "P", "P", "Al", "Ni", "Ni", "P", "P", "P", "Zr", "Zr", "Zr", "Zr", "Zr", "Zr", "Si", "Si", "Si", "Si", "Si", "Si", "Ni", "Ni", "Ni", "Ni", "Ni", "Ni", "Ni", "Ni", "Ni", "Ni", "Ni", "Ni", "Si", "Si", "Si", "Si", "Si", "Si", "Zr", "Zr", "Zr", "Zr", "Zr", "Zr", "Si", "Si", "Si", "Si", "Si", "Si", "Ni", "Ni", "Ni", "Ni", "Ni", "Ni", "Ni", "Ni", "Ni", "Ni", "Ni", "Ni", "Si", "Si", "Si", "Si", "Si", "Si", "Zr", "Zr", "Zr", "Zr", "Zr", "Zr", "Si", "Si", "Si", "Si", "Si", "Si"], "cartesian_positions_angstrom": [[3.882, 10.476, -14.844], [3.881, 6.743, -14.746], [0.012, 3.023, -14.753], [3.881, 3.016, -14.732], [0.014, 6.765, -14.69], [0.014, 10.382, -14.68], [5.819, 4.898, -14.678], [1.947, 4.898, -14.678], [5.834, 1.241, -14.654], [1.932, 1.241, -14.654], [1.877, 8.564, -14.638], [5.893, 8.564, -14.635], [0.013, 4.886, -13.554], [3.884, 4.908, -13.549], [3.884, 8.645, -13.478], [0.012, 1.255, -13.352], [3.882, 1.207, -13.352], [0.017, 8.554, -13.306], [1.956, 2.999, -12.417], [5.808, 2.999, -12.417], [1.943, 6.696, -12.322], [5.824, 6.702, -12.317], [5.857, 10.49, -12.3], [1.909, 10.492, -12.302], [0.012, 4.54, -11.351], [3.881, 4.563, -11.345], [3.881, 8.96, -11.202], [0.023, 8.503, -10.886], [1.966, 1.397, -10.032], [5.797, 1.397, -10.033], [0.012, 10.981, -9.765], [3.881, 10.91, -9.733], [1.802, 6.975, -9.565], [5.943, 6.977, -9.564], [3.876, 5.8, -9.394], [0.002, 5.54, -9.255], [1.974, 2.626, -7.886], [5.772, 2.626, -7.887], [1.926, 8.345, -7.668], [5.827, 8.346, -7.668], [3.877, 9.668, -7.716], [0.008, 9.718, -7.723], [3.873, 4.068, -7.775], [0.005, 3.909, -7.645], [0.002, 0.061, -5.757], [5.81, 6.837, -5.83], [0.003, 5.443, -5.79], [5.789, 1.39, -5.841], [3.872, 0.029, -5.761], [1.936, 6.836, -5.83], [3.872, 5.448, -5.805], [1.954, 1.389, -5.84], [1.935, 2.736, -3.869], [0.0, 9.576, -3.869], [1.935, 8.208, -3.869], [0.0, 4.104, -3.869], [5.804, 2.736, -3.869], [3.869, 9.576, -3.869], [5.804, 8.208, -3.869], [3.869, 4.104, -3.869], [3.869, 5.472, -1.935], [1.935, 1.368, -1.935], [3.869, 10.944, -1.935], [1.935, 6.84, -1.935], [0.0, 5.472, -1.935], [5.804, 1.368, -1.935], [0.0, 10.944, -1.935], [5.804, 6.84, -1.935], [5.804, 8.208, 0.0], [3.869, 4.104, 0.0], [5.804, 2.736, 0.0], [3.869, 9.576, 0.0], [1.935, 8.208, 0.0], [0.0, 4.104, 0.0], [1.935, 2.736, 0.0], [0.0, 9.576, 0.0], [0.0, 0.0, 1.935], [5.804, 6.84, 1.935], [0.0, 5.472, 1.935], [5.804, 1.368, 1.935], [3.869, 0.0, 1.935], [1.935, 6.84, 1.935], [3.869, 5.472, 1.935], [1.935, 1.368, 1.935], [1.935, 2.736, 3.869], [0.0, 9.576, 3.869], [1.935, 8.208, 3.869], [0.0, 4.104, 3.869], [5.804, 2.736, 3.869], [3.869, 9.576, 3.869], [5.804, 8.208, 3.869], [3.869, 4.104, 3.869], [3.866, 5.445, 5.786], [1.911, 1.381, 5.835], [3.865, 0.065, 5.744], [1.936, 6.834, 5.826], [-0.003, 5.447, 5.808], [5.821, 1.382, 5.835], [-0.004, 0.018, 5.772], [5.797, 6.834, 5.826], [3.863, 3.928, 7.625], [-0.007, 4.064, 7.764], [3.864, 9.71, 7.699], [-0.006, 9.597, 7.717], [1.97, 8.289, 7.698], [5.756, 8.288, 7.7], [1.898, 2.647, 7.854], [5.826, 2.646, 7.855], [3.862, 5.46, 9.338], [-0.007, 5.768, 9.397], [2.072, 6.932, 9.614], [5.652, 6.93, 9.615], [-0.001, 10.618, 9.801], [3.864, 10.785, 9.811], [1.897, 1.488, 10.029], [5.823, 1.488, 10.03], [3.865, 8.443, 10.952], [3.859, 1.738, 11.176], [7.729, 1.466, 11.198], [3.862, 4.17, 11.27], [-0.006, 8.75, 11.355], [-0.006, 4.687, 11.435], [5.768, 10.489, 12.368], [1.957, 10.489, 12.372], [1.83, 6.826, 12.394], [5.898, 6.824, 12.397], [5.875, 3.075, 12.503], [1.849, 3.076, 12.505], [3.864, 8.603, 13.358], [3.861, 4.946, 13.444], [3.863, 1.331, 13.421], [-0.007, 1.274, 13.445], [-0.006, 8.705, 13.587], [-0.007, 4.981, 13.654], [1.969, 8.631, 14.667], [5.76, 8.63, 14.666], [5.758, 4.976, 14.697], [1.968, 4.975, 14.699], [5.779, 1.31, 14.7], [1.95, 1.31, 14.7], [3.864, 6.803, 14.697], [3.865, 10.432, 14.714], [3.863, 3.13, 14.797], [-0.004, 6.849, 14.806], [-0.005, 3.096, 14.83], [-0.004, 10.488, 14.846], [5.792, 3.144, 15.999], [5.779, 10.436, 15.999], [5.782, 6.81, 15.98], [1.936, 3.144, 16.001], [1.951, 10.436, 16.0], [1.948, 6.809, 15.982], [3.864, 4.979, 17.146], [3.864, 1.32, 17.155], [3.864, 8.622, 17.134], [-0.005, 4.979, 17.147], [-0.005, 1.321, 17.17], [-0.005, 8.623, 17.159], [5.796, 3.152, 18.319], [5.793, 10.434, 18.317], [5.795, 6.802, 18.303], [1.932, 3.15, 18.322], [1.936, 10.435, 18.319], [1.934, 6.803, 18.306], [3.865, 3.151, 19.521], [3.866, 10.437, 19.525], [3.865, 6.805, 19.518], [-0.005, 3.151, 19.518], [-0.005, 10.438, 19.518], [-0.004, 6.805, 19.513], [5.8, 4.982, 19.606], [5.799, 1.32, 19.604], [5.8, 8.616, 19.618], [1.931, 4.982, 19.608], [1.931, 1.32, 19.612], [1.931, 8.617, 19.622], [3.868, 4.979, 20.812], [3.869, 1.321, 20.813], [3.867, 8.62, 20.832], [-0.008, 4.98, 20.81], [-0.009, 1.32, 20.81], [-0.005, 8.621, 20.829], [1.929, 6.798, 21.983], [1.93, 3.154, 21.943], [1.93, 10.447, 21.981], [5.799, 6.801, 21.986], [5.799, 3.146, 21.964], [5.8, 10.445, 21.981], [3.858, 4.96, 23.13], [3.886, 1.311, 23.134], [3.868, 8.639, 23.155], [-0.001, 4.96, 23.129], [-0.025, 1.312, 23.133], [-0.009, 8.638, 23.153]]}, "structure_relaxed_in_r2scan": {"lattice_angstrom": [[7.738, 0.0, 0.0], [0.0, 10.944, 0.0], [-1.951, 1.899, 39.086]], "species": ["Ni", "Ni", "Ni", "Ni", "Ni", "Ni", "Ni", "Ni", "Ni", "Ni", "Ni", "Ni", "Si", "Si", "Al", "Si", "Si", "Si", "Zr", "Zr", "Zr", "Zr", "Zr", "Zr", "P", "P", "P", "Al", "P", "P", "Al", "Al", "P", "P", "Al", "Al", "Al", "Al", "Al", "Al", "P", "P", "P", "P", "Al", "P", "Al", "P", "Al", "P", "Al", "P", "Al", "P", "Al", "P", "Al", "P", "Al", "P", "Al", "P", "Al", "P", "Al", "P", "Al", "P", "Al", "P", "Al", "P", "Al", "P", "Al", "P", "Al", "P", "Al", "P", "Al", "P", "Al", "P", "Al", "P", "Al", "P", "Al", "P", "Al", "P", "Al", "P", "Al", "P", "Al", "P", "Al", "P", "P", "P", "P", "P", "Al", "Al", "Al", "Al", "Al", "Al", "P", "P", "Al", "Al", "P", "P", "Al", "Ni", "Ni", "P", "P", "P", "Zr", "Zr", "Zr", "Zr", "Zr", "Zr", "Si", "Si", "Si", "Si", "Si", "Si", "Ni", "Ni", "Ni", "Ni", "Ni", "Ni", "Ni", "Ni", "Ni", "Ni", "Ni", "Ni", "Si", "Si", "Si", "Si", "Si", "Si", "Zr", "Zr", "Zr", "Zr", "Zr", "Zr", "Si", "Si", "Si", "Si", "Si", "Si", "Ni", "Ni", "Ni", "Ni", "Ni", "Ni", "Ni", "Ni", "Ni", "Ni", "Ni", "Ni", "Si", "Si", "Si", "Si", "Si", "Si", "Zr", "Zr", "Zr", "Zr", "Zr", "Zr", "Si", "Si", "Si", "Si", "Si", "Si"], "cartesian_positions_angstrom": [[3.882, 10.442, -14.841], [3.882, 6.753, -14.774], [0.013, 3.007, -14.751], [3.882, 3.01, -14.737], [0.014, 6.784, -14.711], [0.014, 10.366, -14.689], [5.819, 4.901, -14.692], [1.945, 4.899, -14.692], [5.837, 1.226, -14.631], [1.929, 1.226, -14.64], [1.883, 8.562, -14.644], [5.884, 8.563, -14.639], [0.014, 4.898, -13.594], [3.882, 4.917, -13.575], [3.882, 8.615, -13.48], [0.016, 1.229, -13.327], [3.88, 1.199, -13.354], [0.016, 8.545, -13.306], [1.951, 3.025, -12.434], [5.812, 3.028, -12.439], [1.943, 6.68, -12.327], [5.823, 6.679, -12.327], [5.831, 10.428, -12.336], [1.933, 10.433, -12.331], [0.012, 4.542, -11.373], [3.881, 4.559, -11.359], [3.882, 8.926, -11.188], [0.016, 8.506, -10.871], [1.97, 1.416, -10.038], [5.792, 1.416, -10.04], [0.012, 10.991, -9.789], [3.881, 10.919, -9.753], [1.819, 6.973, -9.554], [5.936, 6.972, -9.555], [3.878, 5.774, -9.404], [0.008, 5.539, -9.281], [1.979, 2.623, -7.9], [5.772, 2.624, -7.902], [1.922, 8.354, -7.67], [5.831, 8.353, -7.671], [3.877, 9.678, -7.719], [0.007, 9.736, -7.722], [3.875, 4.067, -7.758], [0.007, 3.917, -7.655], [0.003, 0.069, -5.763], [5.812, 6.844, -5.824], [0.003, 5.44, -5.807], [5.792, 1.399, -5.834], [3.873, 0.036, -5.769], [1.934, 6.844, -5.824], [3.873, 5.449, -5.815], [1.954, 1.398, -5.834], [1.935, 2.736, -3.869], [0.0, 9.576, -3.869], [1.935, 8.208, -3.869], [0.0, 4.104, -3.869], [5.804, 2.736, -3.869], [3.869, 9.576, -3.869], [5.804, 8.208, -3.869], [3.869, 4.104, -3.869], [3.869, 5.472, -1.935], [1.935, 1.368, -1.935], [3.869, 10.944, -1.935], [1.935, 6.84, -1.935], [0.0, 5.472, -1.935], [5.804, 1.368, -1.935], [0.0, 10.944, -1.935], [5.804, 6.84, -1.935], [5.804, 8.208, 0.0], [3.869, 4.104, 0.0], [5.804, 2.736, 0.0], [3.869, 9.576, 0.0], [1.935, 8.208, 0.0], [0.0, 4.104, 0.0], [1.935, 2.736, 0.0], [0.0, 9.576, 0.0], [0.0, 0.0, 1.935], [5.804, 6.84, 1.935], [0.0, 5.472, 1.935], [5.804, 1.368, 1.935], [3.869, 0.0, 1.935], [1.935, 6.84, 1.935], [3.869, 5.472, 1.935], [1.935, 1.368, 1.935], [1.935, 2.736, 3.869], [0.0, 9.576, 3.869], [1.935, 8.208, 3.869], [0.0, 4.104, 3.869], [5.804, 2.736, 3.869], [3.869, 9.576, 3.869], [5.804, 8.208, 3.869], [3.869, 4.104, 3.869], [3.867, 5.441, 5.799], [1.911, 1.388, 5.827], [3.866, 0.07, 5.751], [1.936, 6.834, 5.822], [-0.002, 5.443, 5.818], [5.822, 1.387, 5.827], [-0.002, 0.02, 5.783], [5.798, 6.835, 5.822], [3.866, 3.93, 7.627], [-0.005, 4.061, 7.758], [3.865, 9.716, 7.692], [-0.004, 9.595, 7.718], [1.979, 8.288, 7.704], [5.752, 8.289, 7.704], [1.9, 2.632, 7.874], [5.83, 2.63, 7.875], [3.863, 5.449, 9.357], [-0.007, 5.747, 9.417], [2.067, 6.926, 9.618], [5.657, 6.928, 9.619], [-0.002, 10.622, 9.815], [3.863, 10.789, 9.814], [1.91, 1.447, 10.018], [5.818, 1.443, 10.019], [3.862, 8.438, 10.951], [3.863, 1.758, 11.186], [7.733, 1.486, 11.186], [3.865, 4.114, 11.243], [-0.006, 8.778, 11.363], [-0.005, 4.717, 11.468], [5.792, 10.472, 12.394], [1.937, 10.469, 12.393], [1.778, 6.862, 12.418], [5.951, 6.863, 12.419], [5.889, 3.1, 12.52], [1.84, 3.1, 12.519], [3.866, 8.61, 13.371], [3.864, 4.998, 13.402], [3.865, 1.325, 13.425], [-0.004, 1.29, 13.446], [-0.006, 8.719, 13.62], [-0.005, 4.998, 13.701], [1.972, 8.633, 14.69], [5.756, 8.632, 14.692], [5.736, 4.99, 14.688], [1.991, 4.99, 14.69], [5.768, 1.322, 14.688], [1.962, 1.321, 14.685], [3.864, 6.825, 14.735], [3.863, 10.444, 14.726], [3.863, 3.154, 14.78], [-0.003, 6.864, 14.85], [-0.004, 3.099, 14.86], [-0.003, 10.511, 14.864], [5.784, 3.154, 15.986], [5.774, 10.448, 15.991], [5.776, 6.809, 15.988], [1.944, 3.151, 15.988], [1.955, 10.448, 15.994], [1.955, 6.811, 15.989], [3.863, 4.984, 17.174], [3.867, 1.334, 17.161], [3.866, 8.634, 17.162], [-0.003, 4.979, 17.172], [-0.006, 1.325, 17.19], [-0.006, 8.633, 17.175], [5.798, 3.159, 18.323], [5.792, 10.444, 18.325], [5.796, 6.797, 18.323], [1.932, 3.152, 18.327], [1.938, 10.446, 18.326], [1.935, 6.804, 18.326], [3.866, 3.151, 19.511], [3.865, 10.445, 19.517], [3.864, 6.797, 19.52], [-0.005, 3.153, 19.51], [-0.004, 10.443, 19.507], [-0.003, 6.797, 19.51], [5.799, 4.976, 19.626], [5.798, 1.328, 19.609], [5.799, 8.619, 19.618], [1.932, 4.978, 19.621], [1.933, 1.327, 19.625], [1.931, 8.623, 19.631], [3.866, 4.972, 20.817], [3.872, 1.327, 20.81], [3.869, 8.622, 20.811], [-0.004, 4.977, 20.814], [-0.01, 1.324, 20.805], [-0.008, 8.622, 20.81], [1.933, 6.799, 21.967], [1.929, 3.156, 21.952], [1.93, 10.459, 21.97], [5.797, 6.803, 21.973], [5.8, 3.158, 21.962], [5.799, 10.453, 21.96], [3.861, 4.95, 23.152], [3.89, 1.321, 23.141], [3.876, 8.642, 23.149], [0.0, 4.952, 23.15], [-0.028, 1.321, 23.136], [-0.015, 8.639, 23.145]]}}, {"contact_face": "(001)", "contact_strains_percent": [3.2, -2.7], "area_angstrom2": 84.7, "formula": "Al52Ni36P57Si36Zr24", "electron_barrier_eV": 0.69, "hole_barrier_eV": 1.57, "interface_energy_J_per_m2": 1.37, "rough_electron_barriers_at_the_semiconductors_upper_and_lower_faces_from_the_field_in_its_middle_eV": [0.57, 0.82], "k_mesh": [6, 2, 1], "largest_force_eV_per_angstrom": 0.047, "relaxation_settled": true, "thickest_mixed_layer_angstrom": 0.0, "contact_atoms": 96, "contact_atoms_over_3.6_angstrom_from_the_semiconductors": 73, "structure_from_the_learned_potential": {"lattice_angstrom": [[0.0, 5.472, 0.0], [-15.477, 0.0, 0.0], [-6.645, 2.031, 42.166]], "species": ["Ni", "Ni", "Ni", "Ni", "Ni", "Ni", "Ni", "Ni", "Ni", "Ni", "Ni", "Ni", "Si", "Si", "Si", "Si", "Si", "Si", "Zr", "Zr", "Zr", "Zr", "Zr", "Zr", "P", "P", "P", "Al", "Al", "Al", "P", "P", "P", "Al", "Al", "P", "P", "P", "Al", "Al", "Al", "P", "P", "Al", "Al", "Al", "P", "P", "Al", "P", "Al", "P", "Al", "P", "Al", "P", "Al", "P", "Al", "P", "Al", "P", "Al", "P", "Al", "P", "Al", "P", "Al", "P", "Al", "P", "Al", "P", "Al", "P", "Al", "P", "Al", "P", "Al", "P", "Al", "P", "Al", "P", "Al", "P", "Al", "P", "Al", "P", "Al", "P", "Al", "P", "Al", "P", "Al", "P", "Al", "P", "Al", "P", "P", "P", "P", "P", "Al", "Al", "Al", "Al", "Al", "Al", "P", "Al", "P", "P", "Al", "P", "P", "Al", "Al", "P", "P", "Al", "Al", "P", "Al", "P", "P", "P", "P", "Zr", "Zr", "Zr", "Zr", "Zr", "Zr", "Si", "Si", "Si", "Si", "Si", "Si", "Ni", "Ni", "Ni", "Ni", "Ni", "Ni", "Ni", "Ni", "Ni", "Ni", "Ni", "Ni", "Si", "Si", "Si", "Si", "Si", "Si", "Zr", "Zr", "Zr", "Zr", "Zr", "Zr", "Si", "Si", "Si", "Si", "Si", "Si", "Ni", "Ni", "Ni", "Ni", "Ni", "Ni", "Ni", "Ni", "Ni", "Ni", "Ni", "Ni", "Si", "Si", "Si", "Si", "Si", "Si", "Zr", "Zr", "Zr", "Zr", "Zr", "Zr", "Si", "Si", "Si", "Si", "Si", "Si"], "cartesian_positions_angstrom": [[-10.955, 3.858, -15.755], [-8.371, 3.858, -15.756], [-8.371, 1.095, -15.754], [-10.956, 1.094, -15.749], [-5.795, 3.827, -15.682], [-13.535, 3.829, -15.675], [-13.529, 1.162, -15.66], [-5.801, 1.165, -15.665], [-3.233, 1.17, -15.63], [-0.622, 1.174, -15.625], [-0.641, 3.888, -15.602], [-3.216, 3.894, -15.606], [-9.664, 2.477, -14.585], [-12.203, 5.209, -14.518], [-7.123, 5.211, -14.521], [-1.928, 5.333, -14.346], [-4.535, 2.507, -14.299], [-14.792, 2.506, -14.296], [-14.76, 5.223, -13.458], [-4.571, 5.225, -13.458], [-7.238, 2.423, -13.416], [-12.09, 2.421, -13.411], [-9.664, 5.131, -13.381], [-1.93, 2.77, -13.134], [-12.179, 4.969, -12.237], [-7.148, 4.968, -12.239], [-9.663, 2.277, -12.233], [-1.927, 5.683, -11.796], [-14.607, 2.146, -11.77], [-4.731, 2.152, -11.77], [-3.667, 4.142, -11.296], [-0.185, 4.142, -11.296], [-9.663, 1.41, -9.907], [-7.648, 5.597, -9.87], [-11.681, 5.598, -9.87], [-1.926, 1.337, -9.582], [-13.644, 1.432, -9.67], [-5.684, 1.432, -9.668], [-3.826, 5.455, -9.36], [-0.026, 5.456, -9.359], [-9.668, 2.739, -7.898], [-11.596, 4.15, -7.917], [-7.741, 4.15, -7.917], [-13.511, 2.76, -7.727], [-5.825, 2.761, -7.727], [-1.929, 2.736, -7.673], [-3.873, 4.044, -7.548], [-15.461, 4.043, -7.548], [-11.57, -0.02, -5.86], [-13.494, 1.363, -5.811], [-7.769, -0.019, -5.86], [-9.669, 1.41, -5.883], [-3.889, 0.034, -5.728], [-5.845, 1.364, -5.812], [0.025, 0.033, -5.729], [-1.931, 1.346, -5.776], [-9.673, 2.736, -3.869], [-11.608, 4.104, -3.869], [-5.804, 2.736, -3.869], [-7.738, 4.104, -3.869], [-1.935, 2.736, -3.869], [-3.869, 4.104, -3.869], [-13.542, 2.736, -3.869], [0.0, 4.104, -3.869], [-7.738, 0.0, -1.935], [-9.673, 1.368, -1.935], [-3.869, 0.0, -1.935], [-5.804, 1.368, -1.935], [0.0, 0.0, -1.935], [-1.935, 1.368, -1.935], [-11.608, 0.0, -1.935], [-13.542, 1.368, -1.935], [-5.804, 2.736, 0.0], [-7.738, 4.104, 0.0], [-1.935, 2.736, 0.0], [-3.869, 4.104, 0.0], [-13.542, 2.736, 0.0], [0.0, 4.104, 0.0], [-9.673, 2.736, 0.0], [-11.608, 4.104, 0.0], [-3.869, 0.0, 1.935], [-5.804, 1.368, 1.935], [0.0, 0.0, 1.935], [-1.935, 1.368, 1.935], [-11.608, 0.0, 1.935], [-13.542, 1.368, 1.935], [-7.738, 0.0, 1.935], [-9.673, 1.368, 1.935], [-1.935, 2.736, 3.869], [-3.869, 4.104, 3.869], [-13.542, 2.736, 3.869], [0.0, 4.104, 3.869], [-9.673, 2.736, 3.869], [-11.608, 4.104, 3.869], [-5.804, 2.736, 3.869], [-7.738, 4.104, 3.869], [0.004, 0.008, 5.783], [-1.945, 1.351, 5.791], [-11.595, -0.005, 5.806], [-13.53, 1.36, 5.795], [-7.752, -0.017, 5.826], [-9.669, 1.37, 5.828], [-3.886, -0.004, 5.791], [-5.821, 1.361, 5.807], [-15.476, 4.084, 7.697], [-3.888, 4.073, 7.723], [-11.589, 4.117, 7.765], [-7.766, 4.109, 7.81], [-13.525, 2.759, 7.692], [-1.932, 2.735, 7.69], [-5.848, 2.721, 7.731], [-9.678, 2.721, 7.776], [-15.44, 5.458, 9.602], [-3.851, 5.494, 9.602], [-13.556, 1.381, 9.6], [-11.63, 5.519, 9.682], [-1.892, 1.325, 9.605], [-5.841, 1.289, 9.648], [-7.793, 5.42, 9.812], [-9.688, 1.403, 9.777], [-3.823, 3.922, 11.392], [-5.935, 2.771, 11.444], [-1.782, 2.688, 11.498], [-15.428, 4.172, 11.593], [-11.768, 4.187, 11.648], [-9.777, 2.86, 11.674], [-13.575, 2.499, 11.689], [-7.743, 4.182, 11.87], [-13.65, 5.246, 12.799], [-3.442, 4.657, 13.447], [-0.884, 1.663, 13.468], [-10.947, 1.652, 13.482], [-5.992, 1.62, 13.514], [-0.897, 4.519, 14.453], [-11.138, 4.502, 14.48], [-6.035, 4.507, 14.547], [-3.434, 1.752, 14.607], [-13.702, 1.839, 14.597], [-8.532, 1.771, 14.665], [-13.722, 4.558, 15.321], [-8.599, 4.52, 15.442], [-3.442, 4.498, 15.731], [-0.84, 1.809, 15.705], [-6.009, 1.799, 15.75], [-11.111, 1.802, 15.726], [-14.988, 0.383, 16.771], [-12.449, 0.382, 16.784], [-14.984, 3.228, 16.782], [-12.446, 3.224, 16.795], [-7.316, 0.372, 16.86], [-7.32, 3.211, 16.866], [-9.84, 3.202, 16.868], [-2.126, 0.428, 16.867], [-9.836, 0.387, 16.867], [-4.727, 0.415, 16.896], [-2.12, 3.152, 16.884], [-4.731, 3.153, 16.906], [-0.815, 4.538, 18.087], [-13.726, 1.801, 18.028], [-6.008, 4.527, 18.153], [-3.419, 1.786, 18.124], [-11.161, 4.538, 18.111], [-8.572, 1.792, 18.108], [-3.415, 4.527, 19.277], [-0.829, 1.794, 19.246], [-8.579, 4.533, 19.284], [-6.002, 1.793, 19.293], [-13.726, 4.534, 19.228], [-11.152, 1.799, 19.25], [-0.826, 4.528, 20.404], [-13.721, 1.794, 20.372], [-6.004, 4.531, 20.464], [-3.419, 1.79, 20.436], [-11.153, 4.534, 20.43], [-8.582, 1.799, 20.439], [-2.121, 3.165, 21.647], [-15.004, 0.425, 21.631], [-7.296, 3.162, 21.703], [-4.716, 0.436, 21.687], [-12.432, 3.146, 21.654], [-9.865, 0.428, 21.687], [-2.122, 0.414, 21.65], [-15.006, 3.157, 21.633], [-7.294, 0.435, 21.7], [-4.716, 3.149, 21.684], [-12.433, 0.444, 21.659], [-9.863, 3.172, 21.691], [-3.418, 4.525, 22.893], [-0.826, 1.788, 22.861], [-8.578, 4.541, 22.951], [-6.006, 1.797, 22.953], [-13.72, 4.527, 22.878], [-11.145, 1.799, 22.94], [-5.999, 4.538, 24.102], [-3.419, 1.787, 24.051], [-11.149, 4.539, 24.092], [-8.576, 1.814, 24.116], [-0.831, 4.516, 24.031], [-13.723, 1.789, 24.043], [-3.419, 4.514, 25.202], [-0.832, 1.775, 25.164], [-8.575, 4.562, 25.283], [-5.997, 1.803, 25.285], [-13.724, 4.516, 25.192], [-11.152, 1.805, 25.275]]}, "structure_relaxed_in_r2scan": {"lattice_angstrom": [[0.0, 5.472, 0.0], [-15.477, 0.0, 0.0], [-6.648, 1.994, 42.22]], "species": ["Ni", "Ni", "Ni", "Ni", "Ni", "Ni", "Ni", "Ni", "Ni", "Ni", "Ni", "Ni", "Si", "Si", "Si", "Si", "Si", "Si", "Zr", "Zr", "Zr", "Zr", "Zr", "Zr", "P", "P", "P", "Al", "Al", "Al", "P", "P", "P", "Al", "Al", "P", "P", "P", "Al", "Al", "Al", "P", "P", "Al", "Al", "Al", "P", "P", "Al", "P", "Al", "P", "Al", "P", "Al", "P", "Al", "P", "Al", "P", "Al", "P", "Al", "P", "Al", "P", "Al", "P", "Al", "P", "Al", "P", "Al", "P", "Al", "P", "Al", "P", "Al", "P", "Al", "P", "Al", "P", "Al", "P", "Al", "P", "Al", "P", "Al", "P", "Al", "P", "Al", "P", "Al", "P", "Al", "P", "Al", "P", "Al", "P", "P", "P", "P", "P", "Al", "Al", "Al", "Al", "Al", "Al", "P", "Al", "P", "P", "Al", "P", "P", "Al", "Al", "P", "P", "Al", "Al", "P", "Al", "P", "P", "P", "P", "Zr", "Zr", "Zr", "Zr", "Zr", "Zr", "Si", "Si", "Si", "Si", "Si", "Si", "Ni", "Ni", "Ni", "Ni", "Ni", "Ni", "Ni", "Ni", "Ni", "Ni", "Ni", "Ni", "Si", "Si", "Si", "Si", "Si", "Si", "Zr", "Zr", "Zr", "Zr", "Zr", "Zr", "Si", "Si", "Si", "Si", "Si", "Si", "Ni", "Ni", "Ni", "Ni", "Ni", "Ni", "Ni", "Ni", "Ni", "Ni", "Ni", "Ni", "Si", "Si", "Si", "Si", "Si", "Si", "Zr", "Zr", "Zr", "Zr", "Zr", "Zr", "Si", "Si", "Si", "Si", "Si", "Si"], "cartesian_positions_angstrom": [[-10.956, 3.882, -15.802], [-8.376, 3.878, -15.809], [-8.374, 1.165, -15.779], [-10.957, 1.161, -15.772], [-5.79, 3.868, -15.723], [-13.541, 3.87, -15.719], [-13.53, 1.202, -15.689], [-5.804, 1.202, -15.695], [-3.237, 1.231, -15.68], [-0.62, 1.234, -15.677], [-0.64, 3.928, -15.676], [-3.216, 3.929, -15.679], [-9.666, 2.528, -14.586], [-12.198, 5.244, -14.59], [-7.135, 5.243, -14.596], [-1.929, 5.385, -14.408], [-4.547, 2.542, -14.317], [-14.784, 2.543, -14.314], [-14.776, 5.252, -13.51], [-4.557, 5.253, -13.514], [-7.207, 2.487, -13.425], [-12.121, 2.487, -13.422], [-9.665, 5.185, -13.41], [-1.931, 2.768, -13.304], [-12.187, 5.123, -12.293], [-7.142, 5.127, -12.298], [-9.664, 2.503, -12.303], [-1.931, 5.774, -11.826], [-14.79, 2.085, -11.737], [-4.533, 2.077, -11.733], [-3.653, 4.165, -11.352], [-0.217, 4.161, -11.351], [-9.666, 1.351, -9.805], [-7.659, 5.606, -9.841], [-11.674, 5.607, -9.838], [-1.928, 1.296, -9.532], [-13.675, 1.402, -9.685], [-5.658, 1.402, -9.685], [-3.813, 5.402, -9.368], [-0.044, 5.403, -9.37], [-9.668, 2.714, -7.879], [-11.61, 4.12, -7.913], [-7.727, 4.12, -7.914], [-13.52, 2.729, -7.734], [-5.818, 2.729, -7.734], [-1.93, 2.714, -7.667], [-3.878, 4.016, -7.543], [-15.459, 4.018, -7.544], [-11.573, -0.032, -5.875], [-13.494, 1.354, -5.804], [-7.768, -0.032, -5.875], [-9.67, 1.398, -5.861], [-3.889, 0.029, -5.741], [-5.847, 1.354, -5.804], [0.026, 0.029, -5.741], [-1.932, 1.342, -5.758], [-9.673, 2.736, -3.869], [-11.608, 4.104, -3.869], [-5.804, 2.736, -3.869], [-7.738, 4.104, -3.869], [-1.935, 2.736, -3.869], [-3.869, 4.104, -3.869], [-13.542, 2.736, -3.869], [0.0, 4.104, -3.869], [-7.738, 0.0, -1.935], [-9.673, 1.368, -1.935], [-3.869, 0.0, -1.935], [-5.804, 1.368, -1.935], [0.0, 0.0, -1.935], [-1.935, 1.368, -1.935], [-11.608, 0.0, -1.935], [-13.542, 1.368, -1.935], [-5.804, 2.736, 0.0], [-7.738, 4.104, 0.0], [-1.935, 2.736, 0.0], [-3.869, 4.104, 0.0], [-13.542, 2.736, 0.0], [0.0, 4.104, 0.0], [-9.673, 2.736, 0.0], [-11.608, 4.104, 0.0], [-3.869, 0.0, 1.935], [-5.804, 1.368, 1.935], [0.0, 0.0, 1.935], [-1.935, 1.368, 1.935], [-11.608, 0.0, 1.935], [-13.542, 1.368, 1.935], [-7.738, 0.0, 1.935], [-9.673, 1.368, 1.935], [-1.935, 2.736, 3.869], [-3.869, 4.104, 3.869], [-13.542, 2.736, 3.869], [0.0, 4.104, 3.869], [-9.673, 2.736, 3.869], [-11.608, 4.104, 3.869], [-5.804, 2.736, 3.869], [-7.738, 4.104, 3.869], [0.006, 0.01, 5.787], [-1.942, 1.355, 5.791], [-11.591, -0.001, 5.805], [-13.528, 1.366, 5.795], [-7.747, -0.015, 5.826], [-9.666, 1.375, 5.822], [-3.881, -0.006, 5.799], [-5.815, 1.362, 5.805], [-15.475, 4.088, 7.695], [-3.882, 4.073, 7.727], [-11.579, 4.123, 7.755], [-7.752, 4.111, 7.795], [-13.518, 2.77, 7.699], [-1.932, 2.73, 7.706], [-5.836, 2.713, 7.747], [-9.664, 2.726, 7.777], [-15.426, 5.468, 9.599], [-3.841, 5.464, 9.632], [-13.541, 1.389, 9.596], [-11.612, 5.531, 9.674], [-1.894, 1.324, 9.619], [-5.823, 1.278, 9.653], [-7.783, 5.408, 9.806], [-9.667, 1.412, 9.766], [-3.819, 3.869, 11.421], [-5.937, 2.744, 11.464], [-1.743, 2.69, 11.517], [-15.408, 4.171, 11.567], [-11.752, 4.198, 11.62], [-9.785, 2.867, 11.669], [-13.536, 2.479, 11.692], [-7.739, 4.168, 11.85], [-13.652, 5.073, 12.89], [-3.424, 4.67, 13.46], [-0.858, 1.646, 13.474], [-10.977, 1.639, 13.484], [-6.036, 1.601, 13.539], [-0.903, 4.538, 14.44], [-11.119, 4.522, 14.492], [-6.032, 4.518, 14.543], [-3.446, 1.749, 14.641], [-13.697, 1.838, 14.55], [-8.558, 1.754, 14.674], [-13.724, 4.538, 15.353], [-8.595, 4.519, 15.443], [-3.418, 4.534, 15.766], [-0.827, 1.826, 15.716], [-6.026, 1.817, 15.79], [-11.131, 1.808, 15.74], [-14.987, 0.389, 16.776], [-12.452, 0.37, 16.799], [-14.978, 3.232, 16.804], [-12.444, 3.242, 16.808], [-7.324, 0.381, 16.881], [-7.335, 3.223, 16.885], [-9.856, 3.213, 16.884], [-2.104, 0.46, 16.907], [-9.843, 0.391, 16.879], [-4.736, 0.425, 16.912], [-2.114, 3.157, 16.887], [-4.727, 3.182, 16.898], [-0.813, 4.539, 18.092], [-13.721, 1.802, 18.036], [-6.014, 4.532, 18.156], [-3.426, 1.803, 18.115], [-11.167, 4.544, 18.128], [-8.582, 1.801, 18.124], [-3.418, 4.527, 19.274], [-0.83, 1.8, 19.287], [-8.58, 4.534, 19.313], [-6.001, 1.801, 19.305], [-13.728, 4.535, 19.249], [-11.155, 1.796, 19.274], [-0.822, 4.529, 20.414], [-13.722, 1.794, 20.376], [-6.008, 4.53, 20.465], [-3.422, 1.792, 20.435], [-11.154, 4.535, 20.439], [-8.582, 1.8, 20.444], [-2.124, 3.168, 21.657], [-15.004, 0.43, 21.651], [-7.298, 3.158, 21.713], [-4.72, 0.439, 21.689], [-12.438, 3.144, 21.659], [-9.871, 0.438, 21.695], [-2.122, 0.415, 21.654], [-15.004, 3.154, 21.647], [-7.294, 0.441, 21.706], [-4.717, 3.15, 21.685], [-12.438, 0.451, 21.666], [-9.87, 3.166, 21.702], [-3.425, 4.53, 22.906], [-0.832, 1.792, 22.884], [-8.58, 4.545, 22.954], [-6.0, 1.798, 22.96], [-13.715, 4.53, 22.896], [-11.156, 1.8, 22.955], [-5.998, 4.536, 24.11], [-3.414, 1.802, 24.071], [-11.15, 4.54, 24.103], [-8.577, 1.812, 24.098], [-0.835, 4.527, 24.032], [-13.733, 1.802, 24.064], [-3.424, 4.517, 25.215], [-0.838, 1.789, 25.204], [-8.577, 4.557, 25.274], [-5.993, 1.817, 25.291], [-13.723, 4.517, 25.207], [-11.158, 1.816, 25.284]]}}], "notes_on_the_results": {"notes": ["in cell 2 the two interfaces together are rich in the semiconductor's anions, as the search could choose among a face's endings and add atoms; a real contact with fewer to draw on could have another barrier", "the search could add or remove atoms at the chemical potentials given, as if from a reservoir, and the interface energy includes what that gained; had the two crystals been their only source, with pure elements left over, the same cells would give 3.01 J/m², or less if those elements reacted in turn"]}, "run_times": ["structure search with the learned potential PET-MAD, 8 runs (144 to 210 atoms): 669 to 1,812 s each on 16 vCPUs (AMD EPYC).", "r²SCAN relaxation in our DFT code, 2 runs (194 to 205 atoms): 285 to 375 s each on 16 vCPUs (Intel Xeon).", "r²SCAN single point in our DFT code (194 atoms): 2,683 s on 16 vCPUs (Intel Xeon).", "r²SCAN single point in our DFT code (205 atoms): 286 s on 16 vCPUs (AMD EPYC)."]}